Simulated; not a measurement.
{"formula": "Ca2YMg", "space_group": "P4mm", "property": "electric field gradients and quadrupole couplings", "method": {"name": "r²SCAN", "program": "dft", "known_error": "In our tests on 74 crystals, none a known magnet or with a U, 83 quadrupole couplings lay typically 10% from the measured ones, but small ones can be far off, and in four salts with nearly degenerate d orbitals Fe's Mössbauer splittings were mostly 1.6 to 3 times too large."}, "notes": ["The gradients are for atoms at rest. Vzz is the tensor's principal value of largest size. A coupling is the size of eQVzz/h, for the isotope's tabulated quadrupole moment Q (Stone, IAEA, INDC(NDS)-0833, 2021). A site's number counts its element's sites in the structure's order.", "The remaining notes are on the crystal's structure and ground state.", "r²SCAN can give a metal moments that are too large, or that the real one lacks, and can choose the wrong order."], "caution": "Some of these results are doubtful; see the notes after them.", "values": {"sites": {"Ca1": {"Vzz_1e21_V_per_m2": -0.67, "asymmetry": 0.17, "isotope": "43Ca", "quadrupole_coupling_size_MHz": 0.661, "highest_NQR_line_MHz": 0.141}, "Ca2": {"Vzz_1e21_V_per_m2": -1.03, "asymmetry": 0.1, "isotope": "43Ca", "quadrupole_coupling_size_MHz": 1.02, "highest_NQR_line_MHz": 0.218}, "Y": {"Vzz_1e21_V_per_m2": 2.19, "asymmetry": 0.22}, "Mg": {"Vzz_1e21_V_per_m2": 0.44, "asymmetry": 0.39, "Vzz_axis": "along c", "isotope": "25Mg", "quadrupole_coupling_size_MHz": 2.13, "highest_NQR_line_MHz": 0.623}}}, "structure": {"cell": {"a": 3.837, "c": 9.491}, "sites": [["Ca", "1a", 0, 0, 0], ["Ca", "1b", 0.5, 0.5, 0.3095], ["Y", "1a", 0, 0, 0.5848], ["Mg", "1b", 0.5, 0.5, 0.7812]], "relaxed_in": "r²SCAN", "starting_structure": "a calculated one from the Alexandria database"}, "ground_state": {"method": "r²SCAN", "program": "dft", "energy_above_hull_meV_per_atom": 54, "magnetic_order": "antiferromagnetic"}, "notes_on_the_results": {"notes": ["At Ca1, Ca2 and Y, a coarser mesh of k-points may change the gradient by up to a quarter, or by 0.04 × 10²¹ V/m² where it is small.", "The gradients are those of the magnetic state, whose order, uneven filling of the orbitals or slight distortion can give a site a gradient or an asymmetry that the structure's symmetry forbids. Where it makes a site's atoms differ, the largest is given. Vzz runs from +0.26 to +0.44 at Mg and from −1.03 to +0.34 at Ca2. An NQR line leaves out the hyperfine field of that order, which would split it.", "The remaining notes are on the crystal's structure and ground state.", "In its magnetic order, a distortion shifts atoms by up to 0.02 Å, which is averaged out in the structure that is given."]}, "run_times": {"this_property": ["r²SCAN single point with electric field gradients, 2 runs (16 atoms, spin-polarised): 1.9 min (160 k-points) and 3.0 min (330 k-points) on 16 vCPUs (AMD EPYC)."]}}